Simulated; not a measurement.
{"formula": "Mn4CuZnN2", "space_group": "Amm2", "property": "electric field gradients and quadrupole couplings", "method": {"name": "r²SCAN", "program": "dft", "known_error": "In our tests on 74 crystals, none a known magnet or with a U, 83 quadrupole couplings lay typically 10% from the measured ones, but small ones can be far off, and in four salts with nearly degenerate d orbitals Fe's Mössbauer splittings were mostly 1.6 to 3 times too large."}, "notes": ["The gradients are for atoms at rest. Vzz is the tensor's principal value of largest size. A coupling is the size of eQVzz/h, for the isotope's tabulated quadrupole moment Q (Stone, IAEA, INDC(NDS)-0833, 2021). A site's number counts its element's sites in the structure's order.", "The gradients are those of the magnetic state, whose order, uneven filling of the orbitals or slight distortion can give a site a gradient or an asymmetry that the structure's symmetry forbids. Where it makes a site's atoms differ, the largest is given. An NQR line leaves out the hyperfine field of that order, which would split it.", "The remaining notes are on the crystal's structure and ground state.", "r²SCAN can give a metal moments that are too large, or that the real one lacks, and can choose the wrong order.", "r²SCAN's large moments on Mn made several metals' volumes over 5% too large in our tests."], "caution": "Some of these results are doubtful; see the notes after them.", "structure": {"cell": {"a": 13.018, "b": 2.958, "c": 4.808}, "sites": [["Mn", "4c", 0.1577, 0, 0], ["Mn", "4c", 0.336, 0, 0.3287], ["Cu", "2a", 0, 0, 0.3413], ["Zn", "2b", 0.5, 0, 0.9829], ["N", "4c", 0.2477, 0, 0.6617]], "relaxed_in": "r²SCAN", "starting_structure": "a calculated one from the Open Quantum Materials Database"}, "values": {"sites": {"Mn1": {"Vzz_1e21_V_per_m2": -1.72, "asymmetry": 0.23, "isotope": "55Mn", "quadrupole_coupling_size_MHz": 13.7, "highest_NQR_line_MHz": 4.07}, "Mn2": {"Vzz_1e21_V_per_m2": 1.64, "asymmetry": 0.12, "isotope": "55Mn", "quadrupole_coupling_size_MHz": 13.1, "highest_NQR_line_MHz": 3.91}, "Cu": {"Vzz_1e21_V_per_m2": 2.09, "asymmetry": 0.44, "Vzz_axis": "along b", "isotope": "63Cu", "quadrupole_coupling_size_MHz": 11.1, "highest_NQR_line_MHz": 5.75}, "Zn": {"Vzz_1e21_V_per_m2": -4.97, "asymmetry": 0.04, "isotope": "67Zn", "quadrupole_coupling_size_MHz": 14.7, "highest_NQR_line_MHz": 4.4}, "N": {"Vzz_1e21_V_per_m2": 1.33, "asymmetry": 0.16, "isotope": "14N", "quadrupole_coupling_size_MHz": 0.657, "highest_NQR_line_MHz": 0.519}}}, "ground_state": {"method": "r²SCAN", "program": "dft", "energy_above_hull_meV_per_atom": 71, "magnetic_order": "antiferromagnetic"}, "notes_on_the_results": {"notes": ["By Löwdin's projections, Cu's d orbitals hold 9.75 electrons, and dxy + dx²−y² − (dxz + dyz)/2 − dz² is −0.01, with z along the axis of Vzz. These counts move charge from anions to cations, so they compare only between sites with like neighbours, and to about 0.03 electron. A positive imbalance makes Vzz more positive, but uneven p orbitals, which aren't counted, often outweigh it.", "At Mn1, Mn2, Zn and N, a coarser mesh of k-points may change the gradient by up to a quarter, or by 0.04 × 10²¹ V/m² where it is small.", "The remaining notes are on the crystal's structure and ground state.", "The crystal's relaxation began in space group P-6m2 with 8 atoms in the primitive cell, and didn't keep that symmetry."]}, "run_times": {"this_property": ["r²SCAN single point with electric field gradients, 2 runs (16 atoms, spin-polarised): 73 s (1,008 k-points) and 83 s (468 k-points) on 16 vCPUs.", "r²SCAN single point (16 atoms, 468 k-points, spin-polarised): 75 s on 16 vCPUs (Intel Xeon).", "Together these used 62 vCPU-minutes."]}}